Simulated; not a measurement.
{"subject": "A step of wet etching: the Si–Si bond of SiH₂(SiH₃)–SiH₃, attacked in water by water, with 1 further water molecule", "context": "The cluster is a free molecule that stands for one site of silicon, with no lattice to hold it. The etchant is met in rinses and every aqueous bath. Clusters and etchants are crossed systematically, so this needn't be a workable etch, and one step's rate isn't a film's etch rate.", "cluster_smiles": "[SiH3][SiH2:1][SiH3:2]", "etchant_smiles": "[OH2:3]", "numbered_atoms": "1 is the centre, 2 leaves it, and 3 or an atom like it attacks. Protons on N, O, S and halogens are free to move, so the names are of the starting forms.", "total_charge": 0, "method": {"search": "A learned potential (OrbMol-v2), with a correction for the solvent that we fitted to DFT, searched at random for the complexes, intermediates and saddles, with protons passing directly or by way of the other molecules. It kept only paths on which the named etchant breaks the named bond, though a water may bind the centre too, and which leave the cluster's other bonds whole. So an attack by another of the molecules, on another bond or on a capping group may be faster. Most of that search ran on a quicker network that we taught to copy the potential, which then refined the lowest. All structures are closed shells, so no path by way of radicals, or of the solid's own electrons and holes, was searched.", "structures_and_vibrations": "B3LYP-D4 in PySCF, in a C-PCM continuum of water with SMD's radii (but at least 2 Å for metals), then converged the lowest candidates, followed each saddle downhill to both its ends by relaxations in short steps, and gave the vibrations, by differences of its forces. Its basis is def2-SVP on H to F, and def2-TZVP on heavier atoms without the main groups' f functions, with diffuse functions on N, chalcogens and halogens. Every structure, vibration and energy here is from DFT or beyond. ", "energies": "Final energies are single points by PySCF, in the def2-TZVPD basis with density fitting, in SMD's continuum of water at 25 °C, with SMD18's radii for Br and I and at least 2 Å for each metal. Elements past Kr have def2's scalar-relativistic core potentials, and there is no other relativity, no spin–orbit coupling and no counterpoise correction. The second continuum is C-PCM, with 1.2 times the van der Waals radii (1.32 Å for H, and at least 2.4 Å for metals) and no surface tensions. The values in a vacuum are on the same structures. There most ions with two or more negative charges don't bind their last electrons, which only the basis holds in. CCSD(T) is a composite estimate of its basis limit in a vacuum, with ωB97M-V's solvation energy added: Hartree–Fock in quadruple zeta, MP2's correlation extrapolated from triple and quadruple zeta (both by PySCF), and Psi4's DLPNO-CCSD(T) less its local MP2 in triple zeta, with its normal cut-offs, but for a tight one on pairs and looser ones on triples. The bases are jun-cc-pV(n+d)Z for H, B to F and Al to Cl, cc-pwCVnZ for the d block, and aug-cc-pwCVnZ less its highest diffuse shell for the heavier p block, with core potentials from Cu on. The d block's outer cores and the heavier p block's d shells are correlated, and other cores are frozen. On 14 small reactions of ours, the local approximation was 0.014 eV (0.6% of their mean size) from canonical CCSD(T) on average, and at most 0.04 eV (3%), and bound every complex a little too weakly.", "charges_and_bond_orders": "Charges, Wiberg's bond orders (both in intrinsic atomic orbitals) and frontier levels are ωB97M-V's in SMD. Atoms are numbered by their lines in that point's own structure, and angles are in degrees.", "free_energies": "A free energy adds to each method's energy the zero-point and thermal terms of a rigid rotor and harmonic oscillator, with Grimme's free-rotor entropy for soft modes, at 1 mol/L. Each state is the lowest arrangement that was found for it, with no symmetry number or entropy of conformers, so values are for one bond. Changes of conformer and of hydrogen bonds, the moves of protons away from an intermediate's centre or within the reactants' and products' complexes, and a metal's uptake of water are all taken to be fast.", "barriers_and_rates": "The barrier is the largest rise in free energy along the path, from the separate reactants, their complex, or any intermediate that is reached before that rise's top. B3LYP-D4, with estimated thermal terms, judges which minima off the path are so reached. But where such a minimum seemed deep enough to raise the barrier, and its way in lay within about 30 kJ/mol of that top, ωB97M-V at 25 °C settles it for all methods. Every method's barrier is along the path that is lowest by ωB97M-V, which needn't be its own lowest. Rates are Eyring's, with no tunnelling or recrossing. The continuum is that of pure water at 25 °C at every temperature, which is a rough stand-in for a hot or concentrated bath, and its own entropy is counted in the energy. Bringing molecules together costs a gas's entropy here, so a barrier from the separate reactants probably grows too fast with temperature, by roughly 15 kJ/mol in 100 K, and these rates give no reliable activation energy."}, "known_errors": "These calculations missed their check against measurements, in every method. On 31 measured rates of molecules in water, ωB97M-V's barriers are 13 kJ/mol (17%) off on average, which is over a hundredfold in rate. It orders 49 of 53 clearly different pairs of molecules' rates rightly, but its differences are about as far off as the measured ones are large. Against 19 etch rates of Si, Ge and their compounds, each taken as one site's barrier, it's 27 kJ/mol (30%) off, and orders only 16 of 21 clear pairs rightly, so it doesn't predict selectivities. Its 22 activation energies are 30 kJ/mol (51%) too low on average. No molecule tested an oxidation, fluoride's attack on Si, or any bond of Si or Ge but Si–O, and nothing tested HfO₂, ZrO₂, a low-k film or any III–V compound but AlN. For Si–Si and Si–H bonds, ωB97M-V's barriers are 4 kJ/mol (5%) off on average against five etch rates of silicon, in baths with no oxidant. In our own tests, three new searches in place of the one, with an earlier and less thorough way of following them up, moved 102 barriers by 4 kJ/mol (6%) on average, 13 of them by over 10, and by at most 26. Converging and vibrating the structures again in a triple-zeta basis on every atom moved 21 smaller cases' barriers by 1.2 kJ/mol (1.4%) on average, and by at most 4. The forces leave out the grid's response. Adding it, on a finer grid, moved 34 structures' free energies by 0.3 kJ/mol on average (0.4% of a typical barrier), and by at most 3.", "separate_reactants": {"about": "The zero of every level is the cluster alone at 1 mol/L, and the etchant together with its waters at 27.7 mol/L, which is pure water's 55.3 shared among such clusters, each in the continuum.", "cluster": {"centre": "Si2", "centre's_charge": 0.2, "centre's_neighbours": [{"atoms": "Si2–Si3", "group": "SiH₃, which leaves", "length_ang": 2.348, "bond_order": 1.01, "charge": 0.4}, {"atoms": "Si2–Si1", "group": "SiH₃", "length_ang": 2.347, "bond_order": 1.01, "charge": 0.4, "angle_from_the_leaving_atom": 111}, {"atoms": "Si2–H7", "group": "H", "length_ang": 1.489, "bond_order": 0.96, "charge": -0.11, "angle_from_the_leaving_atom": 110}, {"atoms": "Si2–H8", "group": "H", "length_ang": 1.489, "bond_order": 0.96, "charge": -0.11, "angle_from_the_leaving_atom": 110}], "highest_filled_eV": -9.796, "lowest_empty_eV": 1.121}, "etchant_with_its_waters": {"molecules": "2 H₂O", "highest_filled_eV": -11.431}}, "mechanism": "direct: no adduct of the new group was found to lie on the path", "lowest_path_found": [{"point": "the reactants' complex", "molecules": "Si₃H₈ + 2 H₂O", "free_energy_at_25_C_kJ_per_mol": {"ωB97M-V": 20.3, "PBE0-D3(BJ)": 18.8, "r²SCAN-D4": 19.6, "LC-ωPBE-D3(BJ)": 19.3, "CCSD(T)": 22.0, "ωB97M-V in C-PCM": 26.2}, "energy_without_thermal_terms_by_ωB97M-V_kJ_per_mol": -14.3, "centre": "Si2", "centre's_charge": 0.19, "centre's_neighbours": [{"atoms": "Si2–Si3", "group": "SiH₃, which leaves", "length_ang": 2.348, "bond_order": 1.01, "charge": 0.4}, {"atoms": "Si2–Si1", "group": "SiH₃", "length_ang": 2.347, "bond_order": 1.01, "charge": 0.4, "angle_from_the_leaving_atom": 111}, {"atoms": "Si2–H9", "group": "H", "length_ang": 1.488, "bond_order": 0.96, "charge": -0.11, "angle_from_the_leaving_atom": 110}, {"atoms": "Si2–H10", "group": "H", "length_ang": 1.489, "bond_order": 0.96, "charge": -0.11, "angle_from_the_leaving_atom": 109}]}, {"point": "saddle 1", "what": "Between the two ends of its descents, Si2–O4 forms, Si2–Si3 breaks and H15 moves from O4 to Si3.", "unstable_mode_per_cm": "153i", "that_mode_mostly_changes": ["Si2–Si3", "Si3–H15"], "free_energy_at_25_C_kJ_per_mol": {"ωB97M-V": 158.5, "PBE0-D3(BJ)": 156.1, "r²SCAN-D4": 154.2, "LC-ωPBE-D3(BJ)": 172.7, "CCSD(T)": 172.7, "ωB97M-V in C-PCM": 161.5}, "energy_without_thermal_terms_by_ωB97M-V_kJ_per_mol": 120.9, "centre": "Si2", "centre's_charge": 0.7, "centre's_neighbours": [{"atoms": "Si2–Si3", "group": "SiH₃, which leaves", "length_ang": 3.071, "bond_order": 0.3, "charge": -0.16}, {"atoms": "Si2–Si1", "group": "SiH₃", "length_ang": 2.33, "bond_order": 0.99, "charge": 0.37, "angle_from_the_leaving_atom": 78}, {"atoms": "Si2–O4", "group": "OH₂", "length_ang": 1.769, "bond_order": 0.54, "charge": -0.7, "hydrogen_bonds_accepted": 0, "angle_from_the_leaving_atom": 77}, {"atoms": "Si2–H9", "group": "H", "length_ang": 1.5, "bond_order": 0.85, "charge": -0.18, "angle_from_the_leaving_atom": 169}, {"atoms": "Si2–H10", "group": "H", "length_ang": 1.478, "bond_order": 0.93, "charge": -0.14, "angle_from_the_leaving_atom": 79}], "other_changing_bonds": [{"atoms": "Si3–H15", "length_ang": 2.5, "bond_order": 0.07}], "other_imaginary_modes_counted_as_real_per_cm": ["84i"]}, {"point": "the products' complex", "molecules": "Si₂H₆O + SiH₄ + H₂O", "free_energy_at_25_C_kJ_per_mol": {"ωB97M-V": -44.4, "PBE0-D3(BJ)": -25.0, "r²SCAN-D4": -37.2, "LC-ωPBE-D3(BJ)": -32.5, "CCSD(T)": -36.2, "ωB97M-V in C-PCM": -45.5}, "energy_without_thermal_terms_by_ωB97M-V_kJ_per_mol": -76.7, "centre": "Si2", "centre's_charge": 0.86, "centre's_neighbours": [{"atoms": "Si2–Si3", "group": "SiH₄, which leaves", "length_ang": 4.141, "bond_order": 0, "charge": 0.57}, {"atoms": "Si2–Si1", "group": "SiH₃", "length_ang": 2.356, "bond_order": 0.96, "charge": 0.33}, {"atoms": "Si2–O5", "group": "OH", "length_ang": 1.656, "bond_order": 0.77, "charge": -0.93, "hydrogen_bonds_accepted": 0}, {"atoms": "Si2–H9", "group": "H", "length_ang": 1.485, "bond_order": 0.93, "charge": -0.16}, {"atoms": "Si2–H10", "group": "H", "length_ang": 1.492, "bond_order": 0.9, "charge": -0.18}]}], "barrier": {"at_25_C_kJ_per_mol": {"ωB97M-V": 158.5, "PBE0-D3(BJ)": 156.1, "r²SCAN-D4": 154.2, "LC-ωPBE-D3(BJ)": 172.7, "CCSD(T)": 172.7, "ωB97M-V in C-PCM": 161.5}, "range_over_the_methods_kJ_per_mol": 18.5, "that_range_as_percent_of_ωB97M-V's_barrier": 12, "by_ωB97M-V_it_runs": "from the separate reactants to saddle 1", "its_parts_by_ωB97M-V_kJ_per_mol": {"energy_in_a_vacuum": 160.5, "the_continuum": -39.6, "zero_point_energy": 1.4, "thermal_enthalpy": -2.7, "minus_T_times_entropy": 38.8}, "the_same_rise_by_the_structures'_B3LYP-D4_kJ_per_mol": 171.7}, "rates": [{"celsius": 25, "barrier_by_ωB97M-V_kJ_per_mol": 158.5, "log10_of_the_rate_per_second_in_pure_water": {"ωB97M-V": -15.0, "PBE0-D3(BJ)": -14.6, "r²SCAN-D4": -14.2, "LC-ωPBE-D3(BJ)": -17.5, "CCSD(T)": -17.5, "ωB97M-V in C-PCM": -15.5}}, {"celsius": 80, "barrier_by_ωB97M-V_kJ_per_mol": 165.8, "log10_of_the_rate_per_second_in_pure_water": {"ωB97M-V": -11.7, "PBE0-D3(BJ)": -11.3, "r²SCAN-D4": -11.0, "LC-ωPBE-D3(BJ)": -13.8, "CCSD(T)": -13.8, "ωB97M-V in C-PCM": -12.1}}, {"celsius": 160, "barrier_by_ωB97M-V_kJ_per_mol": 176.5, "log10_of_the_rate_per_second_in_pure_water": {"ωB97M-V": -8.3, "PBE0-D3(BJ)": -8.0, "r²SCAN-D4": -7.8, "LC-ωPBE-D3(BJ)": -10.0, "CCSD(T)": -10.0, "ωB97M-V in C-PCM": -8.7}}], "net_reaction": {"about": "That bond's reaction with the neutral reagent, between separate molecules in the continuum with no explicit water, each at 1 mol/L but for water, which is pure. Against eight measured equilibria, ωB97M-V's net reactions are 28 kJ/mol (109%) too favourable for the four in which HF replaces a borate's OH, and 6 (47%) off on average for the rest.", "smiles": "O + [SiH3][SiH2][SiH3] >> O[SiH2][SiH3] + [SiH4]", "free_energy_at_25_C_kJ_per_mol": {"ωB97M-V": -72.9, "PBE0-D3(BJ)": -51.1, "r²SCAN-D4": -63.9, "LC-ωPBE-D3(BJ)": -58.8, "CCSD(T)": -66.5, "ωB97M-V in C-PCM": -77.0}, "energy_without_thermal_terms_by_ωB97M-V_kJ_per_mol": -57.0}, "starts_in_the_search": 10267, "series": ["Si–SiH₃, with H or SiH₃ on the centre, in which what changes is the number of SiH₃ groups on the centre", "Si(SiH₃)–SiH₃, with H or OH on the centre, in which what changes is the number of OH groups on the centre", "Si(SiH₃)–SiH₃, with H or F on the centre, in which what changes is the number of F groups on the centre", "MH₂ with two M′H₃ groups, one of which leaves, in which what changes is the elements M and M′", "SiH₂(SiH₃)–SiH₃ with each etchant"], "structures_ang": {"the separate cluster": ["Si 0.111 -1.782 0.814", "Si -0.860 0.305 0.353", "Si 0.521 1.559 -1.073", "H 0.327 -2.533 -0.451", "H 1.427 -1.596 1.481", "H -0.759 -2.597 1.703", "H -2.189 0.105 -0.289", "H -1.071 1.049 1.626", "H -0.070 2.893 -1.359", "H 0.709 0.839 -2.360", "H 1.854 1.757 -0.445"], "the reactants' complex": ["Si -0.119 -1.346 -2.143", "Si -0.113 -1.466 0.201", "Si -1.742 -0.039 1.108", "O 1.233 2.184 -0.478", "O 1.527 1.632 2.245", "H 0.891 -2.266 -2.732", "H -1.459 -1.719 -2.670", "H 0.191 0.039 -2.586", "H 1.234 -1.098 0.718", "H -0.397 -2.865 0.624", "H -3.095 -0.524 0.723", "H -1.664 0.003 2.592", "H -1.575 1.340 0.581", "H 0.300 2.111 -0.732", "H 1.688 1.552 -1.056", "H 1.427 1.782 1.278", "H 1.673 0.678 2.328"], "saddle 1": ["Si 1.475 -1.281 1.041", "Si -0.030 0.498 1.045", "Si 1.688 1.140 -1.418", "O -1.221 0.565 -0.261", "O -3.328 -0.742 -0.370", "H 1.075 -2.236 -0.025", "H 1.476 -2.027 2.335", "H 2.858 -0.808 0.782", "H -1.087 0.205 2.068", "H 0.498 1.830 1.405", "H 1.450 2.156 -2.522", "H 2.781 1.851 -0.649", "H 2.516 0.127 -2.182", "H -2.126 -0.007 -0.291", "H -0.741 0.627 -1.126", "H -3.241 -1.610 0.061", "H -4.044 -0.288 0.107"], "the products' complex": ["Si 1.850 1.159 -0.033", "Si -0.357 1.923 0.275", "Si -0.522 -2.036 1.477", "O -1.018 -0.738 -2.311", "O -1.495 0.791 -0.130", "H 2.011 0.562 -1.386", "H 2.789 2.309 0.083", "H 2.237 0.138 0.975", "H -0.599 2.273 1.698", "H -0.536 3.165 -0.532", "H -0.283 -0.849 2.330", "H -0.041 -3.249 2.188", "H 0.223 -1.900 0.202", "H -0.336 -1.380 -2.054", "H -0.615 -0.236 -3.038", "H -1.337 0.248 -0.944", "H -1.971 -2.179 1.201"]}, "run_times": ["search by a learned potential (OrbMol-v2) plus a model of solvation, 2 runs (11 to 17 atoms): 46 to 893 s each on 16 vCPUs (AMD EPYC, Intel Xeon).", "convergence of saddles, with the descents to their ends, by B3LYP-D4 in C-PCM water, in PySCF, 2 runs (17 atoms): 277 to 426 s each on 4 vCPUs (AMD EPYC).", "relaxation of the lowest candidates by B3LYP-D4 in C-PCM water, in PySCF, 7 runs (3 to 17 atoms): 15 to 203 s each on 4 vCPUs (AMD EPYC).", "vibrations by B3LYP-D4 in C-PCM water, in PySCF, 3 runs (17 atoms): 157 to 286 s each on 16 vCPUs (AMD EPYC).", "vibrations by B3LYP-D4 in C-PCM water, in PySCF, 5 runs (3 to 11 atoms): 7 to 121 s each on 4 vCPUs (AMD EPYC).", "search by a learned potential (OrbMol-v2) plus a model of solvation, 4 runs (3 to 9 atoms): 10 to 26 s each on 4 vCPUs (AMD EPYC).", "def2-TZVPD single points in PySCF, in four functionals in SMD water, and in ωB97M-V also in C-PCM and a vacuum, 8 runs (3 to 17 atoms): 18 to 218 s each on 4 vCPUs (AMD EPYC)."]}